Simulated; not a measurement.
{"material": "amorphous SiO₂/largely crystalline HfO₂ with an oxide layer of Pa", "family": "dipole layers between amorphous silica and largely crystalline hafnia", "design": {"dopant": "Pa", "codopant": null, "share": 50}, "added_cations_1e14_per_cm2": {"Pa": 7.26}, "method": "Learned potentials made this structure. NEP89 quenched the two films, and PET-MAD relaxed them, and then, with every mass set to 25 u, melted the middle of the stack at 5000 K, held it at 3200 K for 4.5 ps, cooled it to 1400 K in 9 ps and then to 100 K, and relaxed it. r²SCAN at 500 eV (PAW, Γ point, dipole correction) then relaxed it for up to 12 steps, towards 0.12 eV/Å. Atoms tagged 0 stayed where the potentials put them, and those tagged 2 moved as one body. The undoped stacks' and crystalline oxides' values were calculated beforehand in the DFT code, with the same PAW files. A threshold shift is the vacuum step of a blank, which is the same stack with a layer of HfO₂, less this stack's.", "check_against_measurements": "This method missed its check: for six elements, differences between mean shifts were 0.32 V off, where 0.25 was allowed and predicting no change gives 0.44. That supports a large change's direction, and not its size. The other quantities are unchecked. No measured shift was compared for Pa.", "limits": "There is no silicon channel, gate metal or fixed charge, and the layer was put at the interface by hand. The potentials have no explicit long-range electrostatics. PET-MAD's energies favour large dipoles more than r²SCAN's do, so it probably exaggerates differences between layers. The slab's free faces can set its gap. The melt's height is fixed by an assumed volume for each oxide, which the added thickness mostly repeats.", "note": "This is one small glass. Its step scatters from glass to glass by 0.6 to 1.2 V, depending on the layer, so only the mean of many is a prediction. A state's shares are as the DFT code divides it among the atoms, and another division would give other shares.", "zero_of_the_shifts": "The blank only adds HfO₂ to HfO₂, which should shift nothing, yet its vacuum step lies 0.26 ± 0.05 V from that of the stack with no layer, for an unknown cause. So the zero of these shifts is unsure by about that much, and those from the blank were mostly more negative than the measured ones.", "threshold_shift_of_all_cells_V": {"mean": -0.263, "standard_error": 0.056, "cells": 127, "mean_from_the_stack_with_no_layer": 0.001}, "r2SCAN": {"vacuum_step_hafnia_less_silica_eV": -1.246, "slab_gap_eV": 2.869, "highest_filled_state_shares": {"O": 0.95, "Si": 0.0, "Hf": 0.05, "Pa": 0.0}, "lowest_empty_state_shares": {"O": 0.12, "Si": 0.0, "Hf": 0.01, "Pa": 0.87}, "threshold_shift_V": 0.191, "largest_force_left_eV_per_angstrom": 0.113, "dopants": {"Pa": {"effective_coordination_number": 5.47, "oxygen_bond_angstrom": 2.19, "share_of_its_oxygens_on_Si": 0.15, "share_of_its_oxygens_on_Hf": 0.71}}, "Si_O_Si_bridges": 44, "oxygens_on_one_Si": 8, "O_O_bonds": 0}, "structure_from_the_learned_potentials": {"cell_angstrom": [10.5, 10.5, 30.0], "elements": "O Si O O O Si Si Si Si O O Si O O Si O O Si O O O Si O O O O O Si Si Si O O O O O Si O Si O Si O O O Si Si O O O Si Si O O Si O Si O O O O O O Si O O Si O O O O O O Si Hf O O Hf O Hf O Hf O O Hf O Hf O O O O O Hf Hf Hf O O Hf O O O Hf O Hf O Hf O O O O Hf Hf Hf Hf O Hf O O O Hf O O O O O Hf O Hf O O O O Hf O O O O Hf O O O O O Hf O O O Pa O O Pa O O O O O O Pa Pa O O Pa O O O Pa O Pa Pa O O O O O", "tags": "0001011010000111101011011110001101000101110000011001111010000110010101112222112111222211111122212211222211112211122221122121221111122111212222111111111111111111111111111111", "positions_angstrom": [[9.705, 2.914, 5.415], [5.353, 4.503, 6.826], [2.316, 9.972, 5.94], [6.241, 3.426, 10.636], [0.91, 6.389, 7.756], [10.272, 3.5, 11.441], [4.349, 8.708, 13.208], [0.956, 6.766, 6.157], [9.748, 6.63, 11.799], [6.154, 0.969, 8.022], [7.594, 1.298, 5.853], [10.492, 2.656, 8.566], [0.578, 3.699, 7.47], [7.447, 8.564, 10.41], [4.832, 2.68, 11.072], [1.889, 7.425, 10.056], [1.7, 9.892, 10.557], [9.18, 1.547, 6.192], [5.477, 10.085, 10.108], [6.654, 5.392, 6.447], [4.07, 9.796, 14.41], [1.746, 8.422, 11.264], [1.204, 1.643, 8.944], [6.844, 5.909, 14.792], [9.213, 6.738, 10.275], [2.011, 2.289, 19.975], [10.042, 5.024, 11.969], [7.882, 5.614, 7.452], [3.874, 9.891, 6.477], [2.011, 6.292, 8.942], [9.431, 2.271, 12.103], [6.514, 6.129, 10.197], [5.508, 2.968, 6.309], [0.444, 7.777, 12.038], [10.183, 0.298, 5.842], [0.75, 9.684, 6.405], [4.953, 0.424, 5.774], [7.739, 7.142, 9.748], [9.308, 1.839, 7.79], [2.391, 4.474, 11.348], [9.899, 0.271, 10.364], [3.894, 3.956, 11.329], [0.666, 5.363, 5.333], [6.073, 1.426, 6.456], [3.725, 6.947, 6.639], [9.153, 5.271, 6.608], [5.13, 4.514, 8.447], [2.038, 4.935, 9.803], [9.243, 0.657, 11.83], [10.303, 4.247, 6.149], [4.221, 5.457, 6.182], [9.937, 3.418, 9.857], [0.773, 0.109, 9.429], [5.958, 5.072, 17.316], [6.333, 4.626, 9.563], [3.804, 10.355, 8.041], [5.676, 9.165, 12.42], [2.442, 7.147, 5.703], [4.506, 8.368, 6.402], [0.769, 9.697, 8.039], [0.193, 8.203, 5.94], [5.357, 6.492, 15.04], [4.214, 5.359, 15.339], [7.91, 7.113, 8.103], [4.909, 0.551, 8.99], [0.037, 7.649, 14.834], [7.689, 4.542, 8.673], [4.314, 1.831, 9.782], [3.37, 6.848, 8.235], [2.919, 8.597, 12.39], [1.363, 3.261, 11.68], [6.581, 9.671, 11.188], [0.862, 6.7, 24.228], [0.854, 2.697, 22.66], [0.862, 5.223, 22.844], [4.36, 1.446, 24.24], [1.445, 0.904, 14.868], [2.085, 0.972, 18.426], [2.612, 5.549, 24.66], [0.956, 4.023, 20.374], [2.586, 7.874, 15.414], [7.461, 9.05, 14.801], [6.11, 4.109, 23.134], [6.112, 0.297, 24.667], [0.858, 1.442, 24.24], [7.858, 10.476, 22.846], [8.652, 1.05, 19.684], [2.823, 4.25, 21.111], [4.61, 8.939, 18.605], [9.684, 9.963, 16.303], [6.06, 5.245, 19.42], [4.106, 2.628, 20.5], [7.86, 6.698, 24.231], [4.357, 7.946, 22.653], [0.86, 10.478, 22.839], [8.353, 7.293, 14.783], [2.609, 2.739, 24.614], [7.855, 2.699, 22.654], [4.531, 3.746, 18.969], [9.595, 10.272, 18.436], [6.113, 7.989, 24.608], [7.859, 1.447, 24.238], [4.361, 10.474, 22.851], [2.61, 4.107, 23.138], [0.178, 1.473, 17.656], [2.276, 9.97, 16.977], [2.532, 2.665, 17.151], [9.101, 4.354, 16.643], [6.11, 9.36, 23.136], [9.609, 9.363, 23.124], [4.063, 9.02, 16.589], [3.857, 4.364, 17.17], [6.591, 1.925, 14.582], [4.361, 6.693, 24.235], [2.604, 7.992, 24.605], [9.602, 2.743, 24.616], [7.856, 7.948, 22.646], [0.805, 8.24, 20.392], [0.713, 6.205, 20.038], [9.611, 5.554, 24.658], [4.359, 5.222, 22.845], [9.551, 3.806, 21.011], [9.61, 7.994, 24.595], [4.443, 7.858, 20.364], [4.357, 2.695, 22.655], [2.609, 9.36, 23.13], [2.0, 5.278, 16.672], [7.467, 3.621, 18.8], [8.068, 6.311, 19.394], [6.057, 9.251, 20.872], [7.702, 8.017, 20.476], [9.611, 0.299, 24.656], [6.11, 5.547, 24.659], [9.505, 8.906, 21.012], [5.239, 0.112, 16.667], [7.865, 2.643, 20.513], [2.606, 0.297, 24.659], [8.638, 7.004, 12.867], [7.86, 5.226, 22.843], [0.862, 7.948, 22.642], [6.107, 2.74, 24.609], [9.608, 4.111, 23.139], [6.106, 3.968, 21.027], [2.675, 8.743, 20.918], [5.047, 2.892, 16.378], [4.39, 1.73, 14.53], [7.628, 0.304, 11.722], [8.756, 6.948, 16.702], [2.052, 5.934, 14.602], [6.111, 6.751, 20.825], [4.007, 1.001, 19.148], [5.355, 7.596, 16.197], [0.62, 4.406, 14.624], [4.879, 1.776, 12.4], [7.729, 9.236, 18.763], [8.147, 0.471, 15.015], [0.979, 9.525, 15.006], [7.539, 1.312, 17.149], [0.864, 10.191, 19.452], [7.186, 3.448, 16.586], [9.23, 2.217, 15.216], [4.266, 6.291, 19.149], [6.065, 1.537, 20.417], [6.04, 0.196, 18.745], [3.136, 3.139, 14.344], [0.526, 3.058, 16.238], [9.874, 6.074, 18.102], [9.698, 10.43, 13.232], [10.312, 8.161, 18.538], [2.303, 5.626, 12.491], [4.679, 7.198, 13.705], [0.38, 4.128, 18.475]]}, "structure_after_r2SCAN": {"cell_angstrom": [10.5, 10.5, 30.0], "elements": "O Si O O O Si Si Si Si O O Si O O Si O O Si O O O Si O O O O O Si Si Si O O O O O Si O Si O Si O O O Si Si O O O Si Si O O Si O Si O O O O O O Si O O Si O O O O O O Si Hf O O Hf O Hf O Hf O O Hf O Hf O O O O O Hf Hf Hf O O Hf O O O Hf O Hf O Hf O O O O Hf Hf Hf Hf O Hf O O O Hf O O O O O Hf O Hf O O O O Hf O O O O Hf O O O O O Hf O O O Pa O O Pa O O O O O O Pa Pa O O Pa O O O Pa O Pa Pa O O O O O", "tags": "0001011010000111101011011110001101000101110000011001111010000110010101112222112111222211111122212211222211112211122221122121221111122111212222111111111111111111111111111111", "positions_angstrom": [[9.705, 2.914, 5.415], [5.353, 4.503, 6.826], [2.316, 9.972, 5.94], [6.236, 3.401, 10.643], [0.91, 6.389, 7.756], [10.277, 3.491, 11.422], [4.378, 8.628, 13.102], [0.956, 6.766, 6.157], [9.77, 6.625, 11.765], [6.154, 0.969, 8.022], [7.594, 1.298, 5.853], [10.492, 2.656, 8.566], [0.578, 3.699, 7.47], [7.485, 8.556, 10.403], [4.818, 2.675, 11.078], [1.808, 7.421, 10.028], [1.687, 9.901, 10.558], [9.18, 1.547, 6.192], [5.478, 10.043, 10.069], [6.654, 5.392, 6.447], [4.027, 9.674, 14.32], [1.738, 8.419, 11.233], [1.204, 1.643, 8.944], [6.834, 5.768, 14.666], [9.256, 6.743, 10.241], [1.947, 2.149, 19.879], [10.067, 5.021, 11.943], [7.882, 5.614, 7.452], [3.874, 9.891, 6.477], [2.011, 6.292, 8.942], [9.43, 2.269, 12.08], [6.543, 6.11, 10.216], [5.508, 2.968, 6.309], [0.461, 7.779, 12.066], [10.183, 0.298, 5.842], [0.75, 9.684, 6.405], [4.953, 0.424, 5.774], [7.76, 7.127, 9.744], [9.308, 1.839, 7.79], [2.389, 4.447, 11.288], [9.886, 0.274, 10.329], [3.903, 3.976, 11.284], [0.666, 5.363, 5.333], [6.073, 1.426, 6.456], [3.725, 6.947, 6.639], [9.153, 5.271, 6.608], [5.13, 4.514, 8.447], [2.036, 4.916, 9.762], [9.224, 0.662, 11.781], [10.303, 4.247, 6.149], [4.221, 5.457, 6.182], [9.927, 3.427, 9.845], [0.769, 0.112, 9.415], [5.882, 4.948, 17.105], [6.335, 4.612, 9.569], [3.804, 10.355, 8.041], [5.699, 9.186, 12.38], [2.442, 7.147, 5.703], [4.506, 8.368, 6.402], [0.769, 9.697, 8.039], [0.193, 8.203, 5.94], [5.355, 6.396, 14.899], [4.15, 5.337, 15.177], [7.91, 7.113, 8.103], [4.909, 0.551, 8.99], [0.035, 7.429, 14.847], [7.689, 4.542, 8.673], [4.306, 1.812, 9.797], [3.37, 6.848, 8.235], [2.979, 8.532, 12.266], [1.37, 3.225, 11.63], [6.598, 9.666, 11.139], [0.753, 6.724, 24.027], [0.744, 2.722, 22.459], [0.752, 5.247, 22.644], [4.251, 1.47, 24.04], [1.51, 0.791, 14.794], [2.041, 0.831, 18.344], [2.502, 5.573, 24.46], [0.876, 3.872, 20.216], [2.552, 7.774, 15.266], [7.418, 8.909, 14.696], [6.0, 4.133, 22.933], [6.003, 0.322, 24.466], [0.749, 1.467, 24.039], [7.749, 10.5, 22.645], [8.618, 1.055, 19.563], [2.723, 4.224, 20.897], [4.61, 8.891, 18.43], [9.645, 9.848, 16.146], [5.928, 5.242, 19.213], [4.035, 2.606, 20.319], [7.751, 6.723, 24.03], [4.247, 7.97, 22.452], [0.751, 10.502, 22.638], [8.33, 7.19, 14.735], [2.499, 2.764, 24.414], [7.746, 2.723, 22.454], [4.395, 3.728, 18.76], [9.497, 10.232, 18.321], [6.003, 8.013, 24.407], [7.75, 1.471, 24.038], [4.252, 10.498, 22.651], [2.501, 4.131, 22.938], [0.15, 1.346, 17.492], [2.173, 9.75, 16.897], [2.518, 2.42, 17.062], [9.137, 4.263, 16.549], [6.0, 9.385, 22.935], [9.5, 9.388, 22.924], [4.024, 8.882, 16.456], [3.829, 4.109, 16.853], [6.463, 1.629, 14.444], [4.251, 6.718, 24.035], [2.494, 8.016, 24.405], [9.493, 2.767, 24.416], [7.746, 7.973, 22.445], [0.699, 8.181, 20.235], [0.554, 6.133, 19.876], [9.502, 5.578, 24.458], [4.25, 5.247, 22.644], [9.435, 3.827, 20.811], [9.501, 8.018, 24.395], [4.356, 7.848, 20.209], [4.247, 2.719, 22.454], [2.499, 9.384, 22.93], [1.926, 5.027, 16.478], [7.421, 3.606, 18.591], [7.979, 6.271, 19.255], [5.972, 9.26, 20.672], [7.605, 7.979, 20.307], [9.502, 0.323, 24.455], [6.001, 5.571, 24.458], [9.402, 8.896, 20.809], [5.003, 0.102, 16.512], [7.784, 2.647, 20.333], [2.496, 0.321, 24.458], [8.63, 6.971, 12.807], [7.75, 5.25, 22.642], [0.753, 7.972, 22.441], [5.998, 2.764, 24.409], [9.499, 4.135, 22.939], [5.989, 3.967, 20.813], [2.569, 8.72, 20.703], [5.144, 2.723, 16.226], [4.267, 1.55, 14.555], [7.608, 0.338, 11.653], [8.566, 6.78, 16.665], [1.938, 5.813, 14.512], [6.014, 6.734, 20.652], [3.944, 0.896, 19.064], [5.368, 7.508, 16.054], [0.535, 4.272, 14.481], [4.722, 1.803, 12.434], [7.643, 9.207, 18.604], [8.067, 0.36, 14.908], [0.973, 9.396, 14.993], [7.441, 1.148, 17.054], [0.744, 10.122, 19.336], [7.243, 3.401, 16.442], [9.07, 2.159, 15.23], [4.176, 6.309, 18.997], [5.994, 1.558, 20.189], [5.966, 0.15, 18.597], [3.078, 3.132, 14.646], [0.536, 2.935, 16.121], [9.783, 6.0, 18.037], [9.65, 10.409, 13.184], [10.23, 8.087, 18.371], [2.288, 5.598, 12.425], [4.762, 7.13, 13.548], [0.399, 3.989, 18.311]]}, "run_times": ["melt and quench of 2 cells with the learned potential PET-MAD, 64 runs (172 atoms): 2,159 to 5,336 s each on 4 vCPUs (AMD EPYC, Intel Xeon).", "r²SCAN relaxation, 128 runs (172 atoms): 265 to 5,356 s each on 16 vCPUs (AMD EPYC, Intel Xeon).", "HSE06 single point, 4 runs (172 atoms): 489 to 1,378 s each on 16 vCPUs (AMD EPYC, Intel Xeon)."]}